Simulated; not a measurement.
{"formula": "Ba2MgTeO6", "space_group": "Fm-3m", "property": "spin–orbit splittings at the band edges", "method": {"name": "r²SCAN with spin–orbit coupling", "program": "dft", "known_error": "In our tests on 11 semiconductors with no atom heavier than tellurium, r²SCAN's split-off energies were typically 5% under the measured ones (in Carrier and Wei, arXiv:cond-mat/0403409), while its gaps are usually too narrow, and its spin splittings have had only one test against measurement (Sakano et al., arXiv:1205.3005)."}, "notes": ["The bands, and so the gap, were made self-consistent with spin–orbit coupling, with no atom moved.", "The crystal has an inversion, which with time reversal keeps every level twofold, so no band's spins are split.", "The remaining notes are on the crystal's structure and ground state.", "The gap in r²SCAN is typically 20 to 30% too narrow, by our tests."], "structure": {"cell": {"a": 8.138}, "sites": [["Ba", "8c", 0.25, 0.25, 0.25], ["Mg", "4a", 0, 0, 0], ["Te", "4b", 0.5, 0.5, 0.5], ["O", "24e", 0.2617, 0, 0]], "relaxed_in": "r²SCAN", "starting_structure": "a calculated one from the Materials Cloud three-dimensional crystals database, as copied in the data set Massive Atomic Diversity"}, "values": {"r²SCAN_gap_without_the_coupling_eV": 2.91, "r²SCAN_gap_with_the_coupling_eV": 2.91, "valence_top_at": "Γ", "conduction_bottom_at": "Γ", "valence_split_off_energy_eV": 0.018, "valence_spin_splitting_meV": 0, "valence_spin_splitting_coefficient_α_eV_Å": 0, "conduction_spin_splitting_meV": 0, "conduction_spin_splitting_coefficient_α_eV_Å": 0}, "ground_state": {"method": "r²SCAN", "program": "dft", "energy_above_hull_meV_per_atom": 0, "magnetic_order": "none"}, "notes_on_the_results": {"notes": ["Without the coupling, the valence edge at Γ is a threefold level. With it, the edge there is fourfold, counting spins, and a twofold level lies 18 meV lower, which is the split-off energy.", "Without the coupling, the conduction edge isn't a threefold level that lies clear of the other bands, so it gets no split-off energy."]}, "run_times": {"this_property": ["r²SCAN+SOC single point with band energies (10 atoms, 4×4×4 k-mesh, with a search for the band edges): 18 s on 16 vCPUs (Intel Xeon)."]}}